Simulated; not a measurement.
{"formula": "MgPd3O6", "space_group": "Cmmm", "property": "band gap under pressure", "method": {"name": "r²SCAN, from cells of slightly less and more volume with the shape and atoms relaxed, at 0 K", "program": "dft", "known_error": "In our tests of r²SCAN on nine mostly stiff crystals without moments, the gap's dE/d ln V was on average 1.0 eV from the measured one and its dE/dP 7 meV per GPa, though a soft crystal's error per GPa can be many times that."}, "caution": "The crystal's structure or ground state is in some doubt; see the notes after the results.", "structure": {"cell": {"a": 7.088, "b": 9.879, "c": 3.13}, "sites": [["Mg", "2a", 0, 0, 0], ["Pd", "2b", 0.5, 0, 0], ["Pd", "4f", 0.25, 0.25, 0.5], ["O", "4j", 0, 0.1496, 0.5], ["O", "8p", 0.2104, 0.3734, 0]], "relaxed_in": "r²SCAN", "starting_structure": "a calculated one from the Open Quantum Materials Database"}, "values": {"gap_slope_with_pressure_meV_per_GPa": 11.6, "gap_slope_with_log_volume_eV": -2.25, "least_direct_gap_slope_with_log_volume_eV": -2.14, "hydrostatic_bulk_modulus_GPa": 194}, "ground_state": {"method": "r²SCAN", "program": "dft", "energy_above_hull_meV_per_atom": 0, "band_gap_eV": 0.5, "magnetic_order": "none"}, "notes_on_the_results": {"notes": ["With 2% less and more volume (steps of 0.02 in ln V), and the shape and atoms relaxed, the pressure changes by +4.06 and −3.71 GPa, which is a bulk modulus of 194 GPa. Each 1% of volume changes a by 0.34%, b by 0.28% and c by 0.38%.", "The r²SCAN gap changes by +44 meV when squeezed and by −46 meV when stretched, so dE/d ln V is −2.25 eV and dE/dP is 11.6 meV per GPa.", "The least direct gap changes by +44 meV when squeezed and by −42 meV when stretched, so its dE/d ln V is −2.14 eV and its dE/dP is 11.0 meV per GPa.", "The remaining notes are on the crystal's structure and ground state.", "In r²SCAN, a gap as narrow as this crystal's is often half the real one, or less."]}, "run_times": {"this_property": ["r²SCAN relaxation in a fixed cell, 6 runs (10 atoms, 360 k-points): from 7 s (1 step) to 10 s (2 steps) on 16 vCPUs (AMD EPYC), summing to 52 s.", "r²SCAN single point with band energies, 3 runs (10 atoms, 240 k-points): from 11 s (bands at 59 k-points) to 12 s (bands at 60 k-points) on 4 vCPUs (AMD EPYC), summing to 35 s.", "Together these used 16 vCPU-minutes."]}}